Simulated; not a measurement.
{"formula": "KAg2PS4", "space_group": "I-42m", "property": "relaxed structure and ground state", "method": {"name": "BEEF-vdW", "program": "VASP 6.6.1", "in_general": "The crystal is relaxed with density functional theory in VASP, a plane-wave PAW code, using BEEF-vdW, a nonlocal van der Waals functional that was trained on molecules, solids and surfaces, with spin. DFT starts from a learned potential's guess (PET-MAD or PET-OMat) where that lies near the starting structure, and from the starting structure too where the guess goes far. A few collinear magnetic orders are tried wherever a moment survives, and the relaxation keeps the starting symmetry unless such an order lowers it. All this is at 0 K, for perfectly ordered crystals, without zero-point energy, spin–orbit coupling or a Hubbard U. VASP gives the energies, forces and stresses, and our own optimiser moves the atoms and the cell, with the stress corrected for the finite cutoff."}, "values": {"volume_Å3_per_atom": 23.99, "density_g_per_cm3": 3.58, "formation_energy_eV_per_atom": -0.512, "band_gap_eV": 1.21, "least_direct_gap_eV": 2.11, "magnetic_order": "none"}, "structure": {"cell": {"a": 6.751, "c": 8.421}, "sites": [["K", "2a", 0, 0, 0], ["Ag", "4d", 0, 0.5, 0.25], ["P", "2b", 0, 0, 0.5], ["S", "8i", 0.1792, 0.1792, 0.3622]], "relaxed_in": "BEEF-vdW", "starting_structure": "a measured one from the Crystallography Open Database", "before_relaxation": {"space_group": "I-42m", "cell": {"a": 6.647, "c": 8.169}, "sites": [["K", "2a", 0, 0, 0], ["Ag", "4d", 0, 0.5, 0.25], ["P", "2b", 0, 0, 0.5], ["S", "8i", 0.1813, 0.1813, 0.3602]]}}, "measured": ["Measured at an unlisted temperature: a = 6.647 Å and c = 8.169 Å (Wu and Bensch, Journal of Solid State Chemistry, 2008; COD 1509658). The relaxed volume is 6.3% larger. In the measured cell, the relaxed fractional coordinates put every atom within 0.03 Å of its measured place."], "notes_on_the_results": {"notes": ["Relaxed KAg₂PS₄: space group I-42m, 8 atoms in the primitive cell, 23.99 Å³ per atom, 3.58 g/cm³", "Neighbours: K has 8 S (4 at 3.28 and 4 at 3.50 Å) [distorted KS₈ triangular dodecahedron]. Ag has 4 S at 2.65 Å [AgS₄, with angles of 97 and 138°]. P has 4 S at 2.07 Å. S has 1 P at 2.07 Å, 2 Ag at 2.65 Å and 2 K at 3.28 and 3.50 Å. The shortest K–Ag distance is 3.98 Å.", "Formation energy: −0.512 eV per atom, from bcc K (space group Im-3m), fcc Ag (space group Fm-3m), black P (space group Cmce; measured enthalpies start from red P or else from white P, which lies higher) and orthorhombic S₈ (space group Fddd).", "Magnetism: no moments survive from a start with parallel spins.", "Band gap (BEEF-vdW): 1.21 eV, indirect, from the zone-boundary point k = (0, 0, 1) to Γ. The least direct gap is 2.11 eV, at the zone-boundary point k = (0, 0, 1). Here k is in the reciprocal axes of the conventional cell."]}, "run_times": {"this_calculation": ["VASP, BEEF-vdW single point, 2 runs (8 atoms): 26 s (3×3×3 k-mesh, spin-polarised, light settings) and 51 s (5×5×5 k-mesh) on 16 vCPUs.", "The learned potential PET-OMat, finite-difference Hessian to precondition DFT's relaxation (8 atoms): 9 s on 4 vCPUs (AMD EPYC).", "VASP, BEEF-vdW relaxation (8 atoms, 3×3×3 k-mesh, 4 steps): 1.8 min on 16 vCPUs (AMD EPYC).", "VASP, BEEF-vdW single point with band energies (8 atoms, 75 k-points, bands at 83 k-points): 69 s on 16 vCPUs (Intel Xeon).", "Together these used 69 vCPU-minutes."]}}